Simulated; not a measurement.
{"material": "TaNi₂Ga on Si(001)", "family": "metallic compounds on silicon and germanium", "design": {"semiconductor": "Si", "face": "(001)", "contact": "TaNi2Ga"}, "name": "TaNi₂Ga on Si(001)", "semiconductor": "Si", "semiconductor_face": "(001)", "contact": "TaNi2Ga", "contact_structure": "relaxed from COD 1522471", "contact_space_group": "Fm-3m", "spin": "none, so any magnetic order is left out", "terminating_element": null, "segregated_element": null, "method": "Periodic cells of alternating semiconductor and contact, each with two interfaces and its own orientation of the contact, which takes the strain. The learned potential PET-MAD chose each cell's endings and arrangement. Our DFT code then relaxed all but the semiconductor's middle in r²SCAN (PAW, 480 eV). A barrier joins r²SCAN's Fermi level to the bulk's HSE06 band edges through the electrostatic potential in that middle, with spin–orbit coupling in the valence edge. It and the interface energy are means of the cell's two interfaces. The interface energy is against the bulk semiconductor and the strained contact, whose strain energy is the learned potential's, at the chemical potentials given, which are in the middle of any range that is left free, and against the pure element for any added atoms. That with no reservoir has each cell at the potentials that favour it least, of those that the two crystals allow. A relaxation has settled once its forces are under 0.12 eV/Å and the next step promises under 0.03 eV, or once they are under 0.35 eV/Å and two steps have gained under 0.03 eV.", "check_against_measurements": {"summary": "This method failed its comparison with measurements on such contacts. Against published barriers of 12 compound contacts on Si and Ge, half of them sputtered nitrides and most with one reading, it was 0.30 eV off (root mean square). The difference between two contacts was 0.36 eV off, which is worse than the 0.26 eV of predicting none, and had the right sign in only 7 of 18 pairs that differ by 0.2 eV or more. Three of the nitrides, including the worst miss, had an amorphous layer at the interface, which the calculation lacks, but it fails without them too. SiGe and interface energies are unchecked. So these values are this method's, and aren't known to be a real contact's.", "properties": {}}, "notes": ["every interface is clean and at 0 K; the search lets the outer 3 to 4 Å of each crystal mix, which for a reactive metal can take up most or all of the contact, as that may be only 11 Å thick", "the search is short and can miss the lowest arrangement, and the barriers have no image lowering or band bending", "the k-mesh is shifted to leave out the zone's centre, so states at a band's very edge aren't sampled; a negative barrier means that the Fermi level lies in the band, and its size is rough", "VASP supplied the band edges' small steps from the k-mesh to the true extrema, and the spin–orbit shift"], "caution": "Some of these results are doubtful; see the notes after them.", "electron_barrier_eV": 0.52, "hole_barrier_eV": 0.6, "hse06_band_gap_eV": 1.12, "interface_energy_J_per_m2": 0.64, "interface_energy_with_no_reservoir_J_per_m2": 1.09, "values_are": "means over the cells", "cells_without_a_result": 0, "barrier_standard_error_eV": 0.1, "barrier_standard_error_is": "from the 0.14 eV by which such a contact's cells usually scatter", "chemical_potentials_against_the_elements_eV": {"Si": 0.0, "Ta": -0.49, "Ni": -0.25, "Ga": -0.49}, "cells": [{"contact_face": "(100)", "contact_strains_percent": [2.7, 2.7], "area_angstrom2": 74.0, "formula": "Ga16Ni43Si78Ta16", "electron_barrier_eV": 0.51, "hole_barrier_eV": 0.61, "interface_energy_J_per_m2": 0.69, "rough_electron_barriers_at_the_semiconductors_upper_and_lower_faces_from_the_field_in_its_middle_eV": [0.45, 0.57], "depth_of_the_deepest_atom_whose_bonding_differs_from_the_bulks_angstrom": 4.3, "k_mesh": [4, 4, 1], "largest_force_eV_per_angstrom": 0.119, "relaxation_settled": true, "thickest_mixed_layer_angstrom": 1.6, "contact_atoms": 75, "contact_atoms_over_3.6_angstrom_from_the_semiconductors": 42, "structure_from_the_learned_potential": {"lattice_angstrom": [[3.846, 7.693, 0.0], [-7.693, 3.846, 0.0], [-1.325, -0.219, 33.212]], "species": ["Ni", "Ni", "Ni", "Ni", "Ni", "Ni", "Ni", "Ni", "Ga", "Ta", "Ga", "Ta", "Ta", "Ga", "Ga", "Ta", "Ni", "Ni", "Ni", "Ni", "Ni", "Ni", "Ni", "Si", "Si", "Ni", "Si", "Si", "Si", "Ni", "Ni", "Si", "Si", "Si", "Si", "Si", "Si", "Si", "Si", "Si", "Si", "Si", "Si", "Si", "Si", "Si", "Si", "Si", "Si", "Si", "Si", "Si", "Si", "Si", "Si", "Si", "Si", "Si", "Si", "Si", "Si", "Si", "Si", "Si", "Si", "Si", "Si", "Si", "Si", "Si", "Si", "Si", "Si", "Si", "Si", "Si", "Si", "Si", "Si", "Si", "Si", "Si", "Si", "Si", "Si", "Si", "Si", "Si", "Si", "Si", "Si", "Si", "Si", "Si", "Si", "Si", "Ni", "Si", "Si", "Si", "Si", "Si", "Si", "Ni", "Ni", "Si", "Ni", "Si", "Ni", "Ni", "Ni", "Ni", "Ni", "Ta", "Ta", "Ga", "Ta", "Ga", "Ga", "Ta", "Ga", "Ni", "Ni", "Ni", "Ni", "Ni", "Ni", "Ni", "Ni", "Ta", "Ta", "Ta", "Ta", "Ga", "Ga", "Ga", "Ga", "Ni", "Ni", "Ni", "Ni", "Ni", "Ni", "Ni", "Ni", "Ta", "Ta", "Ta", "Ta", "Ga", "Ga", "Ga", "Ga"], "cartesian_positions_angstrom": [[-1.433, 3.576, -14.324], [1.316, 4.191, -14.234], [0.544, 7.41, -14.144], [-0.695, 0.36, -13.969], [-5.396, 5.458, -13.956], [-4.56, 2.268, -13.89], [-2.367, 6.384, -13.859], [-3.105, 8.992, -13.743], [-0.346, 5.394, -12.96], [-3.417, 4.362, -12.742], [-2.49, 1.698, -12.8], [2.41, 5.978, -12.666], [0.247, 2.506, -12.652], [-6.443, 3.442, -12.524], [-4.268, 7.16, -12.361], [-1.258, 8.038, -12.249], [-1.021, 0.501, -11.375], [-5.457, 5.354, -11.276], [-3.266, 9.019, -11.136], [-4.549, 2.724, -11.128], [-1.753, 5.683, -11.097], [0.698, 6.552, -10.82], [-1.98, 2.967, -10.777], [-0.036, 4.308, -10.768], [0.547, 8.745, -10.23], [2.088, 4.284, -10.038], [-3.534, 4.604, -10.128], [0.188, 1.964, -10.019], [2.95, 6.438, -9.951], [-6.578, 3.614, -9.841], [-3.452, 6.849, -9.755], [-1.857, 9.267, -9.331], [-5.355, 5.782, -8.876], [-1.457, 5.78, -8.823], [-1.734, 1.96, -8.634], [1.055, 5.815, -8.578], [-5.792, 3.771, -7.628], [-1.925, 7.723, -7.558], [1.919, 3.855, -7.514], [1.963, 7.679, -7.392], [-1.92, 3.915, -7.406], [-0.021, 7.723, -6.113], [-3.901, 3.828, -6.161], [-3.839, 7.723, -6.156], [-7.626, 3.831, -6.116], [0.011, 3.82, -6.095], [0.0, 9.616, -4.76], [-3.846, 5.77, -4.76], [-3.846, 9.616, -4.76], [0.0, 1.923, -4.76], [0.0, 5.77, -4.76], [1.923, 5.77, -3.4], [-1.923, 1.923, -3.4], [-1.923, 5.77, -3.4], [-1.923, 9.616, -3.4], [-5.77, 5.77, -3.4], [1.923, 7.693, -2.04], [-1.923, 3.846, -2.04], [-1.923, 7.693, -2.04], [-5.77, 3.846, -2.04], [-5.77, 7.693, -2.04], [-3.846, 7.693, -0.68], [-7.693, 3.846, -0.68], [0.0, 3.846, -0.68], [0.0, 7.693, -0.68], [-3.846, 3.846, -0.68], [-3.846, 9.616, 0.68], [0.0, 1.923, 0.68], [0.0, 5.77, 0.68], [0.0, 9.616, 0.68], [-3.846, 5.77, 0.68], [-1.923, 5.77, 2.04], [-1.923, 9.616, 2.04], [-5.77, 5.77, 2.04], [1.923, 5.77, 2.04], [-1.923, 1.923, 2.04], [-1.923, 7.693, 3.4], [-5.77, 3.846, 3.4], [-5.77, 7.693, 3.4], [1.923, 7.693, 3.4], [-1.923, 3.846, 3.4], [0.0, 3.846, 4.76], [0.0, 7.693, 4.76], [-3.846, 3.846, 4.76], [-3.846, 7.693, 4.76], [-3.846, 11.539, 4.76], [0.082, 5.739, 6.125], [0.046, 9.648, 6.096], [-3.935, 5.78, 6.072], [-3.86, 9.591, 6.135], [-0.031, 1.922, 6.166], [-1.957, 5.698, 7.266], [-1.88, 9.644, 7.407], [-5.773, 5.91, 7.518], [-1.984, 1.916, 7.545], [2.276, 5.79, 7.925], [0.099, 5.674, 8.49], [-1.457, 7.6, 8.527], [-5.831, 3.906, 8.747], [1.071, 7.745, 8.983], [1.673, 3.787, 9.168], [-1.992, 4.267, 9.136], [-4.1, 10.909, 9.526], [-1.959, 2.106, 9.773], [-4.257, 5.114, 9.967], [-3.247, 7.094, 10.026], [-2.11, 9.301, 9.938], [-4.028, 2.908, 10.045], [-6.834, 5.085, 10.575], [-0.171, 3.984, 10.544], [-4.514, 8.933, 10.638], [-0.681, 7.0, 10.649], [1.976, 7.68, 11.034], [-5.538, 6.923, 11.78], [-2.085, 5.111, 11.815], [1.061, 5.712, 11.94], [0.083, 9.052, 12.014], [-0.977, 2.119, 12.016], [-4.748, 4.127, 12.182], [-3.608, 10.792, 12.146], [-2.628, 8.024, 12.203], [-0.046, 3.997, 13.259], [-0.708, 6.833, 13.272], [-6.626, 5.236, 13.324], [-4.635, 8.806, 13.494], [1.965, 7.748, 13.504], [-2.739, 3.23, 13.561], [-3.842, 6.037, 13.603], [-1.807, 9.832, 13.652], [-0.877, 2.097, 14.857], [-4.763, 4.084, 14.959], [1.05, 5.868, 14.859], [-2.673, 7.839, 14.957], [0.147, 8.92, 14.853], [-3.754, 10.937, 14.917], [-1.763, 5.114, 14.785], [-5.783, 7.026, 14.84], [-2.667, 3.264, 16.231], [-6.598, 5.226, 16.442], [-0.642, 7.072, 16.311], [-4.583, 8.979, 16.206], [0.027, 3.927, 16.358], [-3.95, 6.064, 16.258], [1.918, 7.815, 16.279], [-2.02, 9.882, 16.331], [-3.808, 10.846, 17.838], [0.051, 9.078, 17.659], [-5.618, 7.104, 17.862], [-1.822, 5.262, 17.558], [1.118, 5.941, 17.737], [-2.799, 7.953, 17.758], [-0.962, 2.031, 17.708], [-4.803, 4.155, 17.742]]}, "structure_relaxed_in_r2scan": {"lattice_angstrom": [[3.846, 7.693, 0.0], [-7.693, 3.846, 0.0], [-1.23, -0.145, 33.218]], "species": ["Ni", "Ni", "Ni", "Ni", "Ni", "Ni", "Ni", "Ni", "Ga", "Ta", "Ga", "Ta", "Ta", "Ga", "Ga", "Ta", "Ni", "Ni", "Ni", "Ni", "Ni", "Ni", "Ni", "Si", "Si", "Ni", "Si", "Si", "Si", "Ni", "Ni", "Si", "Si", "Si", "Si", "Si", "Si", "Si", "Si", "Si", "Si", "Si", "Si", "Si", "Si", "Si", "Si", "Si", "Si", "Si", "Si", "Si", "Si", "Si", "Si", "Si", "Si", "Si", "Si", "Si", "Si", "Si", "Si", "Si", "Si", "Si", "Si", "Si", "Si", "Si", "Si", "Si", "Si", "Si", "Si", "Si", "Si", "Si", "Si", "Si", "Si", "Si", "Si", "Si", "Si", "Si", "Si", "Si", "Si", "Si", "Si", "Si", "Si", "Si", "Si", "Si", "Ni", "Si", "Si", "Si", "Si", "Si", "Si", "Ni", "Ni", "Si", "Ni", "Si", "Ni", "Ni", "Ni", "Ni", "Ni", "Ta", "Ta", "Ga", "Ta", "Ga", "Ga", "Ta", "Ga", "Ni", "Ni", "Ni", "Ni", "Ni", "Ni", "Ni", "Ni", "Ta", "Ta", "Ta", "Ta", "Ga", "Ga", "Ga", "Ga", "Ni", "Ni", "Ni", "Ni", "Ni", "Ni", "Ni", "Ni", "Ta", "Ta", "Ta", "Ta", "Ga", "Ga", "Ga", "Ga"], "cartesian_positions_angstrom": [[-1.617, 3.309, -14.305], [1.311, 4.101, -14.18], [0.366, 7.198, -14.161], [-0.808, 0.246, -13.966], [-5.507, 5.28, -13.947], [-4.679, 2.243, -13.896], [-2.491, 6.336, -14.058], [-3.271, 8.941, -13.827], [-0.551, 5.219, -12.979], [-3.419, 4.319, -12.732], [-2.65, 1.522, -12.8], [2.215, 5.919, -12.634], [0.136, 2.388, -12.684], [-6.554, 3.367, -12.538], [-4.394, 7.097, -12.492], [-1.405, 7.881, -12.318], [-1.102, 0.398, -11.36], [-5.489, 5.298, -11.295], [-3.416, 8.938, -11.232], [-4.62, 2.591, -11.244], [-1.767, 5.538, -11.01], [0.598, 6.468, -10.7], [-2.038, 2.826, -10.777], [-0.036, 4.191, -10.832], [0.487, 8.671, -10.233], [2.0, 4.157, -9.898], [-3.608, 4.464, -10.14], [0.159, 1.87, -10.059], [2.888, 6.333, -9.955], [-6.62, 3.517, -9.844], [-3.51, 6.78, -9.95], [-1.942, 9.123, -9.491], [-5.303, 5.741, -8.911], [-1.455, 5.777, -8.785], [-1.733, 1.93, -8.634], [1.049, 5.807, -8.482], [-5.823, 3.813, -7.646], [-1.91, 7.746, -7.578], [1.895, 3.826, -7.494], [1.946, 7.675, -7.354], [-1.926, 3.89, -7.405], [-0.042, 7.735, -6.106], [-3.92, 3.829, -6.171], [-3.834, 7.719, -6.174], [-7.638, 3.832, -6.105], [-0.0, 3.807, -6.089], [0.0, 9.616, -4.76], [-3.846, 5.77, -4.76], [-3.846, 9.616, -4.76], [0.0, 1.923, -4.76], [0.0, 5.77, -4.76], [1.923, 5.77, -3.4], [-1.923, 1.923, -3.4], [-1.923, 5.77, -3.4], [-1.923, 9.616, -3.4], [-5.77, 5.77, -3.4], [1.923, 7.693, -2.04], [-1.923, 3.846, -2.04], [-1.923, 7.693, -2.04], [-5.77, 3.846, -2.04], [-5.77, 7.693, -2.04], [-3.846, 7.693, -0.68], [-7.693, 3.846, -0.68], [0.0, 3.846, -0.68], [0.0, 7.693, -0.68], [-3.846, 3.846, -0.68], [-3.846, 9.616, 0.68], [0.0, 1.923, 0.68], [0.0, 5.77, 0.68], [0.0, 9.616, 0.68], [-3.846, 5.77, 0.68], [-1.923, 5.77, 2.04], [-1.923, 9.616, 2.04], [-5.77, 5.77, 2.04], [1.923, 5.77, 2.04], [-1.923, 1.923, 2.04], [-1.923, 7.693, 3.4], [-5.77, 3.846, 3.4], [-5.77, 7.693, 3.4], [1.923, 7.693, 3.4], [-1.923, 3.846, 3.4], [0.0, 3.846, 4.76], [0.0, 7.693, 4.76], [-3.846, 3.846, 4.76], [-3.846, 7.693, 4.76], [-3.846, 11.539, 4.76], [0.041, 5.739, 6.109], [0.025, 9.652, 6.102], [-3.953, 5.784, 6.071], [-3.889, 9.598, 6.122], [-0.036, 1.924, 6.172], [-1.975, 5.69, 7.264], [-1.911, 9.645, 7.395], [-5.78, 5.916, 7.534], [-1.999, 1.917, 7.543], [2.286, 5.748, 7.935], [0.094, 5.714, 8.454], [-1.463, 7.605, 8.501], [-5.859, 3.917, 8.772], [1.045, 7.772, 8.988], [1.638, 3.775, 9.19], [-1.997, 4.321, 9.179], [-4.12, 10.881, 9.526], [-1.979, 2.17, 9.754], [-4.262, 5.143, 9.938], [-3.153, 7.059, 10.052], [-2.118, 9.377, 9.823], [-4.033, 2.953, 10.055], [-6.861, 5.03, 10.635], [-0.155, 4.061, 10.569], [-4.491, 8.862, 10.558], [-0.701, 7.012, 10.637], [2.017, 7.769, 10.999], [-5.567, 6.941, 11.814], [-2.115, 5.12, 11.825], [1.07, 5.811, 11.932], [0.06, 9.063, 11.982], [-1.011, 2.229, 12.018], [-4.785, 4.222, 12.173], [-3.624, 10.738, 12.129], [-2.644, 8.065, 12.193], [0.082, 4.039, 13.276], [-0.797, 6.833, 13.298], [-6.754, 5.219, 13.344], [-4.744, 8.788, 13.472], [2.031, 7.848, 13.462], [-2.838, 3.18, 13.575], [-3.805, 6.167, 13.568], [-1.726, 9.971, 13.598], [-0.934, 2.171, 14.861], [-4.758, 4.221, 14.934], [1.048, 5.941, 14.83], [-2.705, 8.001, 14.911], [0.11, 8.834, 14.836], [-3.779, 10.84, 14.907], [-1.813, 5.082, 14.774], [-5.773, 6.987, 14.854], [-2.882, 3.128, 16.265], [-6.731, 5.06, 16.346], [-0.806, 6.934, 16.269], [-4.729, 8.891, 16.269], [0.102, 4.061, 16.314], [-3.756, 6.164, 16.28], [1.978, 7.9, 16.254], [-1.885, 10.0, 16.322], [-3.831, 10.831, 17.821], [0.015, 8.923, 17.657], [-5.663, 6.993, 17.779], [-1.851, 5.075, 17.585], [1.081, 5.954, 17.733], [-2.787, 8.017, 17.732], [-0.95, 2.078, 17.704], [-4.82, 4.168, 17.738]]}}, {"contact_face": "(311)", "contact_strains_percent": [6.1, -4.1], "area_angstrom2": 88.8, "formula": "Ga15Ni43Si102Ta21", "electron_barrier_eV": 0.53, "hole_barrier_eV": 0.59, "interface_energy_J_per_m2": 0.59, "rough_electron_barriers_at_the_semiconductors_upper_and_lower_faces_from_the_field_in_its_middle_eV": [0.43, 0.64], "k_mesh": [4, 2, 1], "largest_force_eV_per_angstrom": 0.069, "relaxation_settled": true, "thickest_mixed_layer_angstrom": 2.1, "contact_atoms": 79, "contact_atoms_over_3.6_angstrom_from_the_semiconductors": 33, "structure_from_the_learned_potential": {"lattice_angstrom": [[-7.693, 0.0, 0.0], [-3.846, -11.539, 0.0], [0.574, 3.471, 34.21]], "species": ["Ga", "Ga", "Ga", "Ni", "Ni", "Ni", "Ta", "Ta", "Ta", "Ni", "Ni", "Ni", "Ga", "Si", "Si", "Ni", "Ni", "Ni", "Ta", "Ta", "Ni", "Ni", "Ta", "Si", "Ni", "Si", "Si", "Si", "Si", "Si", "Si", "Si", "Si", "Si", "Si", "Si", "Si", "Si", "Si", "Si", "Si", "Si", "Si", "Si", "Si", "Si", "Si", "Si", "Si", "Si", "Si", "Si", "Si", "Si", "Si", "Si", "Si", "Si", "Si", "Si", "Si", "Si", "Si", "Si", "Si", "Si", "Si", "Si", "Si", "Si", "Si", "Si", "Si", "Si", "Si", "Si", "Si", "Si", "Si", "Si", "Si", "Si", "Si", "Si", "Si", "Si", "Si", "Si", "Si", "Si", "Si", "Si", "Si", "Si", "Si", "Si", "Si", "Si", "Si", "Si", "Si", "Si", "Si", "Si", "Si", "Si", "Si", "Si", "Si", "Si", "Si", "Si", "Si", "Si", "Si", "Si", "Si", "Si", "Ni", "Ni", "Ni", "Si", "Ni", "Si", "Si", "Si", "Ta", "Si", "Ta", "Ta", "Ni", "Ni", "Ni", "Si", "Ga", "Ga", "Ni", "Ni", "Ni", "Ta", "Ta", "Ta", "Ni", "Ni", "Ni", "Ga", "Ga", "Ga", "Ni", "Ni", "Ni", "Ta", "Ta", "Ta", "Ni", "Ni", "Ni", "Ga", "Ga", "Ga", "Ni", "Ni", "Ni", "Ta", "Ta", "Ta", "Ni", "Ni", "Ni", "Ga", "Ga", "Ga", "Ni", "Ni", "Ni", "Ta", "Ta", "Ta", "Ni", "Ni", "Ni"], "cartesian_positions_angstrom": [[-7.783, -0.586, -13.796], [-5.165, -8.177, -13.81], [-6.485, -4.284, -13.728], [-7.832, -8.766, -13.373], [-9.038, -5.059, -13.225], [-2.559, -1.337, -13.112], [-10.3, -9.705, -13.139], [-3.912, -5.758, -13.092], [-5.192, -1.861, -12.964], [-5.114, -10.333, -12.605], [-6.618, -6.483, -12.61], [-8.107, -2.672, -12.356], [-7.714, -10.999, -12.233], [-8.998, -7.175, -12.1], [-2.624, -3.365, -11.924], [-6.645, -0.231, -11.586], [-3.633, -7.898, -11.698], [-4.894, -3.971, -11.597], [-6.341, -8.656, -11.237], [-7.661, -4.894, -11.012], [-2.558, -5.52, -10.98], [-9.11, -9.252, -11.012], [-1.358, -0.8, -10.969], [-5.048, -6.22, -10.734], [-3.923, -1.466, -10.638], [-6.504, -2.415, -10.633], [-3.794, -9.911, -10.51], [-7.653, -10.577, -9.824], [-9.204, -5.698, -8.94], [-2.454, -1.932, -8.857], [-5.653, -9.628, -8.855], [-9.669, -9.647, -8.818], [-6.316, -5.708, -8.787], [-5.204, -1.924, -8.718], [-1.909, -3.841, -7.537], [-1.95, -0.03, -7.506], [-9.576, -7.635, -7.563], [-5.853, -7.663, -7.503], [-5.691, -3.851, -7.455], [-5.783, -0.019, -7.456], [-7.727, -7.718, -6.103], [-7.672, -3.8, -6.148], [-3.85, -7.655, -6.19], [-3.79, -3.889, -6.101], [-3.857, 0.028, -6.104], [-0.025, -0.033, -6.127], [-7.693, -5.77, -4.76], [-7.693, -1.923, -4.76], [-3.846, -5.77, -4.76], [-3.846, -1.923, -4.76], [-7.693, -9.616, -4.76], [-3.846, -9.616, -4.76], [-5.77, -9.616, -3.4], [-5.77, -5.77, -3.4], [-9.616, -9.616, -3.4], [-1.923, -5.77, -3.4], [-1.923, -1.923, -3.4], [-5.77, -1.923, -3.4], [-5.77, -7.693, -2.04], [-5.77, -3.846, -2.04], [-9.616, -7.693, -2.04], [-1.923, -3.846, -2.04], [-1.923, 0.0, -2.04], [-5.77, 0.0, -2.04], [0.0, 0.0, -0.68], [-3.846, -7.693, -0.68], [-3.846, 0.0, -0.68], [-7.693, -7.693, -0.68], [-7.693, -3.846, -0.68], [-3.846, -3.846, -0.68], [-3.846, -9.616, 0.68], [-3.846, -5.77, 0.68], [-7.693, -9.616, 0.68], [-7.693, -5.77, 0.68], [-7.693, -1.923, 0.68], [-3.846, -1.923, 0.68], [-5.77, -1.923, 2.04], [-9.616, -9.616, 2.04], [-1.923, -1.923, 2.04], [-5.77, -9.616, 2.04], [-5.77, -5.77, 2.04], [-1.923, -5.77, 2.04], [-5.77, 0.0, 3.4], [-9.616, -7.693, 3.4], [-1.923, 0.0, 3.4], [-5.77, -7.693, 3.4], [-5.77, -3.846, 3.4], [-1.923, -3.846, 3.4], [-3.846, -3.846, 4.76], [-3.846, 0.0, 4.76], [-7.693, -3.846, 4.76], [0.0, 0.0, 4.76], [-3.846, -7.693, 4.76], [-7.693, -7.693, 4.76], [-3.903, -1.904, 6.085], [-7.695, -9.64, 6.185], [-7.688, -1.915, 6.128], [-3.864, -9.619, 6.138], [-3.86, -5.781, 6.101], [-7.63, -5.767, 6.114], [-9.596, -5.792, 7.371], [-1.983, -1.926, 7.384], [-5.768, -1.877, 7.525], [-9.664, -9.677, 7.537], [-5.726, -5.787, 7.545], [-5.743, -9.668, 7.574], [-1.925, -3.863, 8.655], [-9.586, -7.673, 8.748], [-5.62, -3.81, 8.836], [-5.749, -7.725, 8.932], [-5.942, -0.019, 9.017], [-1.945, -0.125, 8.882], [-7.682, -3.649, 9.946], [-3.724, -7.328, 10.163], [-7.757, -11.453, 10.168], [-7.786, -7.441, 10.241], [-7.976, -1.075, 10.305], [-3.501, -3.73, 10.378], [-5.64, -3.815, 11.152], [-10.337, -11.295, 11.396], [-7.363, -5.559, 11.404], [-7.49, -9.567, 11.55], [-4.036, -5.61, 11.523], [-3.182, -9.05, 11.74], [-2.686, -1.874, 11.689], [-5.489, -1.722, 11.734], [-5.685, -7.635, 11.851], [-9.509, -5.687, 11.787], [-5.191, -11.046, 12.252], [-7.974, -3.176, 12.456], [-8.698, -7.806, 12.444], [-3.974, -0.145, 12.457], [-2.831, -3.928, 12.874], [-5.81, -5.07, 13.192], [-7.05, -0.916, 13.627], [-4.488, -8.924, 13.819], [-6.97, -9.371, 13.769], [-8.285, -5.462, 13.806], [-1.993, -1.63, 13.87], [-9.563, -10.022, 13.871], [-4.533, -2.389, 14.04], [-3.214, -6.54, 13.876], [-5.839, -7.02, 14.563], [-6.841, -3.316, 14.651], [-4.772, -11.035, 14.811], [-8.345, -7.68, 14.942], [-3.365, 0.057, 14.973], [-1.936, -3.872, 15.045], [-3.046, -8.436, 15.632], [-4.455, -4.724, 15.128], [-5.698, -0.65, 15.616], [-5.868, -9.123, 16.124], [-7.041, -5.322, 16.037], [-0.539, -1.62, 16.097], [-9.682, -6.012, 16.182], [-3.154, -2.077, 16.254], [-8.456, -9.785, 16.248], [-5.642, -2.896, 16.76], [-10.939, -10.558, 16.785], [-4.504, -6.706, 16.707], [-5.782, -11.391, 17.187], [-7.346, -7.517, 17.296], [-8.693, -3.749, 17.3], [-4.418, -0.422, 17.774], [-9.689, -8.111, 17.792], [-3.34, -4.315, 17.677], [-4.376, -8.804, 18.132], [-5.703, -4.997, 18.206], [-6.78, -1.038, 18.11], [-8.414, -5.733, 18.581], [-2.045, -1.886, 18.614], [-7.066, -9.625, 18.618], [-4.79, -2.625, 19.083], [-9.823, -10.306, 19.105], [-3.56, -6.482, 19.046], [-7.204, -3.22, 19.313], [-4.562, -11.038, 19.453], [-5.888, -7.197, 19.428], [-3.132, -0.054, 20.096], [-8.276, -7.868, 19.84], [-1.849, -3.979, 19.962]]}, "structure_relaxed_in_r2scan": {"lattice_angstrom": [[-7.693, 0.0, 0.0], [-3.846, -11.539, 0.0], [0.645, 3.667, 34.259]], "species": ["Ga", "Ga", "Ga", "Ni", "Ni", "Ni", "Ta", "Ta", "Ta", "Ni", "Ni", "Ni", "Ga", "Si", "Si", "Ni", "Ni", "Ni", "Ta", "Ta", "Ni", "Ni", "Ta", "Si", "Ni", "Si", "Si", "Si", "Si", "Si", "Si", "Si", "Si", "Si", "Si", "Si", "Si", "Si", "Si", "Si", "Si", "Si", "Si", "Si", "Si", "Si", "Si", "Si", "Si", "Si", "Si", "Si", "Si", "Si", "Si", "Si", "Si", "Si", "Si", "Si", "Si", "Si", "Si", "Si", "Si", "Si", "Si", "Si", "Si", "Si", "Si", "Si", "Si", "Si", "Si", "Si", "Si", "Si", "Si", "Si", "Si", "Si", "Si", "Si", "Si", "Si", "Si", "Si", "Si", "Si", "Si", "Si", "Si", "Si", "Si", "Si", "Si", "Si", "Si", "Si", "Si", "Si", "Si", "Si", "Si", "Si", "Si", "Si", "Si", "Si", "Si", "Si", "Si", "Si", "Si", "Si", "Si", "Si", "Ni", "Ni", "Ni", "Si", "Ni", "Si", "Si", "Si", "Ta", "Si", "Ta", "Ta", "Ni", "Ni", "Ni", "Si", "Ga", "Ga", "Ni", "Ni", "Ni", "Ta", "Ta", "Ta", "Ni", "Ni", "Ni", "Ga", "Ga", "Ga", "Ni", "Ni", "Ni", "Ta", "Ta", "Ta", "Ni", "Ni", "Ni", "Ga", "Ga", "Ga", "Ni", "Ni", "Ni", "Ta", "Ta", "Ta", "Ni", "Ni", "Ni", "Ga", "Ga", "Ga", "Ni", "Ni", "Ni", "Ta", "Ta", "Ta", "Ni", "Ni", "Ni"], "cartesian_positions_angstrom": [[-7.754, -0.719, -13.807], [-5.459, -8.328, -13.928], [-6.452, -4.495, -13.742], [-7.967, -8.957, -13.383], [-9.023, -5.246, -13.284], [-2.538, -1.498, -13.221], [-10.727, -9.434, -13.026], [-3.88, -6.187, -13.012], [-5.093, -2.031, -13.078], [-5.357, -10.612, -12.812], [-6.856, -6.702, -12.532], [-8.038, -2.809, -12.45], [-7.74, -11.164, -12.274], [-9.097, -7.323, -12.109], [-2.566, -3.529, -11.98], [-6.444, -0.286, -11.693], [-3.508, -7.868, -10.957], [-4.885, -4.18, -11.755], [-6.122, -8.846, -11.315], [-7.652, -4.916, -11.065], [-2.421, -5.596, -10.946], [-9.096, -9.417, -11.052], [-1.257, -0.908, -11.091], [-5.255, -6.304, -10.751], [-3.972, -1.481, -10.58], [-6.353, -2.476, -10.781], [-3.768, -10.14, -10.482], [-7.583, -10.663, -9.876], [-9.111, -5.715, -8.888], [-2.39, -1.907, -8.913], [-5.628, -9.684, -8.85], [-9.611, -9.655, -8.846], [-6.436, -5.725, -8.728], [-5.276, -1.941, -8.74], [-1.915, -3.814, -7.552], [-1.975, -0.066, -7.477], [-9.538, -7.665, -7.555], [-5.834, -7.693, -7.507], [-5.738, -3.854, -7.451], [-5.793, -0.029, -7.467], [-7.702, -7.72, -6.09], [-7.7, -3.798, -6.133], [-3.829, -7.656, -6.192], [-3.807, -3.889, -6.118], [-3.877, 0.022, -6.095], [-0.032, -0.027, -6.123], [-7.693, -5.77, -4.76], [-7.693, -1.923, -4.76], [-3.846, -5.77, -4.76], [-3.846, -1.923, -4.76], [-7.693, -9.616, -4.76], [-3.846, -9.616, -4.76], [-5.77, -9.616, -3.4], [-5.77, -5.77, -3.4], [-9.616, -9.616, -3.4], [-1.923, -5.77, -3.4], [-1.923, -1.923, -3.4], [-5.77, -1.923, -3.4], [-5.77, -7.693, -2.04], [-5.77, -3.846, -2.04], [-9.616, -7.693, -2.04], [-1.923, -3.846, -2.04], [-1.923, 0.0, -2.04], [-5.77, 0.0, -2.04], [0.0, 0.0, -0.68], [-3.846, -7.693, -0.68], [-3.846, 0.0, -0.68], [-7.693, -7.693, -0.68], [-7.693, -3.846, -0.68], [-3.846, -3.846, -0.68], [-3.846, -9.616, 0.68], [-3.846, -5.77, 0.68], [-7.693, -9.616, 0.68], [-7.693, -5.77, 0.68], [-7.693, -1.923, 0.68], [-3.846, -1.923, 0.68], [-5.77, -1.923, 2.04], [-9.616, -9.616, 2.04], [-1.923, -1.923, 2.04], [-5.77, -9.616, 2.04], [-5.77, -5.77, 2.04], [-1.923, -5.77, 2.04], [-5.77, 0.0, 3.4], [-9.616, -7.693, 3.4], [-1.923, 0.0, 3.4], [-5.77, -7.693, 3.4], [-5.77, -3.846, 3.4], [-1.923, -3.846, 3.4], [-3.846, -3.846, 4.76], [-3.846, 0.0, 4.76], [-7.693, -3.846, 4.76], [0.0, 0.0, 4.76], [-3.846, -7.693, 4.76], [-7.693, -7.693, 4.76], [-3.909, -1.905, 6.071], [-7.695, -9.641, 6.194], [-7.678, -1.919, 6.129], [-3.862, -9.611, 6.13], [-3.857, -5.786, 6.098], [-7.638, -5.769, 6.124], [-9.607, -5.788, 7.396], [-1.99, -1.928, 7.361], [-5.756, -1.871, 7.531], [-9.679, -9.682, 7.548], [-5.718, -5.802, 7.543], [-5.731, -9.657, 7.573], [-1.942, -3.842, 8.675], [-9.579, -7.679, 8.776], [-5.607, -3.824, 8.816], [-5.733, -7.724, 8.957], [-5.948, -0.022, 9.025], [-1.963, -0.121, 8.85], [-7.668, -3.636, 9.913], [-3.695, -7.308, 10.217], [-7.752, -11.346, 10.144], [-7.765, -7.381, 10.243], [-8.007, -1.04, 10.286], [-3.456, -3.621, 10.438], [-5.603, -3.773, 11.095], [-10.352, -11.333, 11.388], [-7.309, -5.503, 11.366], [-7.416, -9.533, 11.572], [-3.988, -5.552, 11.523], [-3.244, -9.102, 11.745], [-2.637, -1.81, 11.752], [-5.436, -1.72, 11.79], [-5.664, -7.617, 11.882], [-9.438, -5.612, 11.819], [-5.175, -11.02, 12.284], [-7.911, -3.081, 12.44], [-8.644, -7.794, 12.423], [-3.969, -0.095, 12.435], [-2.788, -3.853, 12.848], [-5.763, -5.072, 13.166], [-7.002, -0.861, 13.668], [-4.446, -8.895, 13.841], [-6.918, -9.321, 13.816], [-8.174, -5.397, 13.783], [-1.919, -1.636, 13.944], [-9.521, -9.97, 13.851], [-4.431, -2.359, 14.096], [-3.184, -6.52, 13.85], [-5.835, -6.984, 14.555], [-6.695, -3.269, 14.571], [-4.77, -11.024, 14.831], [-8.323, -7.596, 14.909], [-3.315, 0.08, 14.991], [-1.924, -3.89, 15.056], [-2.971, -8.402, 15.625], [-4.426, -4.733, 15.159], [-5.61, -0.582, 15.609], [-5.846, -9.085, 16.14], [-7.043, -5.205, 16.026], [-0.435, -1.631, 16.142], [-9.682, -6.002, 16.253], [-3.09, -2.08, 16.342], [-8.402, -9.709, 16.187], [-5.515, -2.842, 16.745], [-10.884, -10.527, 16.764], [-4.463, -6.705, 16.689], [-5.707, -11.328, 17.214], [-7.332, -7.423, 17.185], [-8.71, -3.728, 17.317], [-4.349, -0.316, 17.761], [-9.634, -8.126, 17.827], [-3.304, -4.324, 17.798], [-4.35, -8.835, 18.146], [-5.688, -5.043, 18.118], [-6.673, -1.003, 18.116], [-8.426, -5.725, 18.624], [-1.991, -1.815, 18.624], [-7.061, -9.574, 18.675], [-4.553, -2.434, 19.042], [-9.727, -10.274, 19.128], [-3.555, -6.532, 19.051], [-7.044, -3.194, 19.26], [-4.468, -11.013, 19.45], [-5.996, -7.19, 19.373], [-2.994, -0.199, 20.218], [-8.687, -7.563, 20.162], [-1.625, -3.838, 19.852]]}}], "notes_on_the_results": {"notes": ["in all of its cells the two crystals have mixed, so the interface isn't abrupt: the barrier there is that of the mixed layer found, and not of the contact's own crystal and face, and the interface energy includes the heat of that reaction, as far as this thin cell and short search let it go", "the search could add or remove atoms at the chemical potentials given, as if from a reservoir, and the interface energy includes what that gained; had the two crystals been their only source, with pure elements left over, the same cells would give 1.09 J/m², or less if those elements reacted in turn"]}, "run_times": ["structure search with the learned potential PET-MAD, 2 runs (153 to 181 atoms): 818 to 1,061 s each on 16 vCPUs (AMD EPYC).", "r²SCAN relaxation in our DFT code, 2 runs (153 to 181 atoms): 379 to 571 s each on 16 vCPUs (AMD EPYC).", "r²SCAN single point in our DFT code (153 atoms): 878 s on 16 vCPUs (AMD EPYC).", "r²SCAN single point in our DFT code (181 atoms): 147 s on 16 vCPUs (AMD EPYC)."]}